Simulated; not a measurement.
{"formula": "Na6FeCl8", "space_group": "Fm-3m", "property": "refractive index and optical absorption", "method": {"name": "r²SCAN+U by independent particles, moved to HSE06's gap, without excitons, local fields, phonons or spin–orbit coupling", "program": "dft", "known_error": "We have no test on magnets, and in our tests on 54 other crystals with direct gaps over 1.2 eV, it missed the refractive index measured below the gap by 3% on average."}, "notes": ["In a magnet one shift for all transitions is crude, and those within an ion's own shell, which colour many such crystals, are missing. Its magnetic order, with its orbitals, has less symmetry than the given structure, and so adds to any difference between polarisations. Domains, or warmth, would average that part out.", "The onsets share the error of HSE06's gap. In our tests on 44 magnetic insulators of 3d metals, HSE06 missed the measured gap, mostly an edge of absorption, by 0.7 eV on average, and was usually too wide.", "The remaining notes are on the crystal's structure and ground state.", "In our tests on five chlorides and bromides, the gap in r²SCAN with a U was up to 1.5 eV too narrow.", "r²SCAN+U can choose the wrong magnetic order, or give one to a crystal that really has none."], "caution": "Some of these results are doubtful; see the notes after them.", "structure": {"cell": {"a": 11.142}, "sites": [["Na", "24d", 0, 0.25, 0.25], ["Fe", "4a", 0, 0, 0], ["Cl", "8c", 0.25, 0.25, 0.25], ["Cl", "24e", 0.2266, 0, 0]], "relaxed_in": "r²SCAN+U (U = 2.5 eV on Fe)", "starting_structure": "a calculated one from the Materials Project"}, "values": {"refractive_index_at_long_wavelengths": 1.61, "electronic_permittivity": 2.6, "refractive_index_at_589_nm": 1.63, "abbe_number": 45, "onset_of_direct_absorption_at_1_per_μm_eV": 5.4, "onset_above_band_gap_eV": 1.45, "onset_of_direct_absorption_at_10_per_μm_eV": 6.05, "direct_absorption_at_589_nm_per_μm": 0, "efficiency_of_an_ideal_solar_cell_0.5_μm_thick_by_direct_absorption_percent": 0.0}, "ground_state": {"method": "r²SCAN+U", "program": "dft", "energy_above_hull_meV_per_atom": 0, "magnetic_order": "antiferromagnetic", "kind_of_order_is_decided_in_this_method": false}, "notes_on_the_results": {"notes": ["Every transition is moved up by 0.66 eV, which makes the least direct gap 3.96 eV, as in HSE06. That is also its band gap.", "The transition across r²SCAN+U's least direct gap is forbidden or nearly so: its Kane energy 2|p|²/m is under 0.01 eV. No transition at that point up to 3.0 eV higher has a mean Kane energy of 1 eV.", "Direct absorption that is under 1 per μm, but can still matter in a thick piece, begins at the least direct gap of 3.96 eV.", "The polarisations' onsets lie close together: their spread, from where one reaches 1 per μm to where all do, is 0.05 eV.", "Up to 11 eV, the mean ε₂, smoothed by 0.1 eV, has peaks of 0.59 at 6.1 eV and 4.5 at 10.4 eV.", "The order of its spins splits polarisations that the given structure makes alike, so the spread of the onsets is unsure, and the birefringence may owe something to that order.", "The remaining notes are on the crystal's structure and ground state.", "The magnetic order is undecided, since the lowest states are too close to rank with confidence. The spins lie 7.9 Å or more apart and hardly couple, so they would be paramagnetic at all but the lowest temperatures.", "The gap depends on the order: in r²SCAN+U and on the same k-points, another state, with a net moment of 4.0 μB per formula unit, has a gap that is 0.07 eV narrower."]}, "run_times": {"this_property": ["HSE06 single point with band energies (30 atoms, 8 k-points, bands at 3 k-points, spin-polarised): 2.9 min on 16 vCPUs (Intel Xeon).", "r²SCAN+U single point with independent-particle optics (30 atoms, 64 k-points, 264 bands, k·p interpolation between the k-points, spin-polarised): 5.1 min on 16 vCPUs (Intel Xeon).", "r²SCAN+U single point with independent-particle optics (30 atoms, 64 k-points, 1 k-point for the optics, 68 empty bands, spin-polarised): 2.5 min on 16 vCPUs (Intel Xeon).", "Together these used 2.8 vCPU-hours."]}}